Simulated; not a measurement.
{"formula": "MnZn", "space_group": "Pm-3m", "property": "pair of antisites", "of": {"defect": "Mn and Zn on each other's sites", "charge": 0}, "method": {"name": "r²SCAN supercell, relaxed in a fixed cell", "program": "dft", "known_error": "It wasn't checked against measurement; in our tests larger cells changed it by up to 0.52 eV, and may change it by more where the two atoms aren't neighbours or leave their sites."}, "notes": ["Two nearby atoms of unlike elements, from among Mn and Zn, were exchanged in an antiferromagnetic supercell of 64 atoms that repeats every 10.5 Å, and all atoms were relaxed in the fixed cell.", "The remaining notes are on the crystal's structure and ground state.", "r²SCAN can give a metal moments that are too large, or that the real one lacks, and can choose the wrong order.", "r²SCAN's large moments on Mn made several metals' volumes over 5% too large in our tests."], "values": {"energy_to_exchange_two_nearby_atoms_eV": 0.72}, "structure": {"cell": {"a": 3.043}, "sites": [["Mn", "1a", 0, 0, 0], ["Zn", "1b", 0.5, 0.5, 0.5]], "relaxed_in": "r²SCAN", "starting_structure": "a measured one from the Crystallography Open Database"}, "ground_state": {"method": "r²SCAN", "program": "dft", "energy_above_hull_meV_per_atom": 0, "magnetic_order": "antiferromagnetic"}, "notes_on_the_results": {"notes": ["The pair is Mn–Zn (2.64 Å), whose exchange takes 0.72 eV.", "The mean distance to the atoms that were nearest to each site goes from 2.64 to 2.61 Å with Zn on Mn's site (7 Zn and 1 Mn) and from 2.64 to 2.67 Å with Mn on Zn's site (1 Zn and 7 Mn).", "The exchanged atoms' moments: Mn −3.7 μB, against −3.8 on its own site. Each is counted in a sphere whose size follows the atom's shortest bond, so part of a change can come from that. It has a net moment of 0.22 μB.", "A learned potential (PET-OMat) gave DFT its first guess, and found no other low minimum by pushing the atoms around this pair, leaving aside any in which it goes back."]}, "run_times": {"this_property": ["The learned potential PET-OMat, relaxations of a supercell with an antisite pair (64 atoms, 1 defect position): 23 s on 16 vCPUs (Intel Xeon).", "r²SCAN relaxation in a fixed cell, 2 runs (64 atoms, 3×3×3 k-mesh, spin-polarised): 2.1 min (4 steps) and 2.8 min (7 steps) on 16 vCPUs (Intel Xeon).", "r²SCAN single point, 3 runs (64 atoms, spin-polarised): from 2.4 min (3×3×3 k-mesh) to 6.7 min (6×6×6 k-mesh) on 16 vCPUs (Intel Xeon), summing to 15 min.", "r²SCAN single point, 2 runs (4 atoms, spin-polarised): 5 s (432 k-points) and 12 s (3,456 k-points) on 4 vCPUs (Intel Xeon).", "Together these used 5.5 vCPU-hours.", "Its runs, timed or not, include those on the perfect crystal."]}}